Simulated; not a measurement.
{"formula": "C15H15FN4O4", "space_group": "P-1", "property": "orbital make-up of the electronic states", "method": {"name": "r²SCAN+rVV10, with Löwdin's projections of the states", "program": "our DFT code", "known_error": "In our tests on 61 crystals, our DFT code and VASP agreed within 0.05 eV on a centre and 1 point on a share nine times in ten, but another choice of orbitals often changes a share by 10 to 60% of itself, and typically moves a centre by 0.1 eV, or by 0.3 for an early metal's d and 0.7 for a metal's p."}, "notes": ["Our DFT code projects the states on free atoms' orbitals, made orthogonal by Löwdin's method, and our own script averages over energy, so counts and shares are approximate.", "A shell's centre is the mean energy of the middle 80% of its filled states, over all its element's atoms, and its marks are the means around their 10% and 90% points. Its count includes its share of the bonds, so a formally empty shell has one too.", "Energies are from the valence-band top, and states are counted down to −12 eV. A shell may have gaps between its marks, so its centre is a mean and needn't be a level. Weight in a distant band can pull a mark far out, and the centre too.", "The shares of the highest filled and the lowest empty state are means over any states that are degenerate with them. Those within 0.3 eV can differ, since a flatter band nearby can outweigh that state.", "The rest of the states lies in shells that aren't named, such as most elements' outer s, or in no orbital, as between the atoms.", "The remaining notes are on the crystal's structure and ground state.", "In a crystal of molecules, the gap in r²SCAN+rVV10 was typically 35 to 45% narrower than by G₀W₀ in our tests."], "caution": "Some of these results are doubtful; see the notes after them.", "structure": {"cell": {"a": 8.561, "b": 9.576, "c": 10.354, "alpha": 105.56, "beta": 108.34, "gamma": 106.46}, "sites": [["C", "2i", 0.0011, 0.2755, 0.353], ["C", "2i", 0.0337, 0.1099, 0.8074], ["C", "2i", 0.0814, 0.406, 0.6233], ["C", "2i", 0.0903, 0.1674, 0.9605], ["C", "2i", 0.104, 0.6779, 0.4178], ["C", "2i", 0.1318, 0.5938, 0.1759], ["C", "2i", 0.1578, 0.9904, 0.2953], ["C", "2i", 0.1558, 0.1503, 0.7468], ["C", "2i", 0.2266, 0.7751, 0.5615], ["C", "2i", 0.2691, 0.2659, 0.0536], ["C", "2i", 0.3101, 0.8835, 0.8294], ["C", "2i", 0.31, 0.4359, 0.5245], ["C", "2i", 0.3308, 0.2516, 0.8433], ["C", "2i", 0.3723, 0.7804, 0.4285], ["C", "2i", 0.3922, 0.3109, 0.9956], ["H", "2i", -0.0179, 0.383, 0.8815], ["H", "2i", 0.0047, 0.8636, -0.0069], ["H", "2i", 0.1152, 0.106, 0.6282], ["H", "2i", 0.2379, 0.6316, 0.1408], ["H", "2i", 0.0884, 0.4679, 0.1539], ["H", "2i", 0.2528, 0.9435, 0.8941], ["H", "2i", 0.311, 0.3084, 0.1722], ["H", "2i", 0.3249, 0.5071, 0.4595], ["H", "2i", 0.3891, 0.5084, 0.6418], ["H", "2i", 0.4278, 0.9695, 0.8331], ["H", "2i", 0.3965, 0.0626, 0.3053], ["H", "2i", 0.3516, 0.3399, 0.4901], ["H", "2i", 0.3468, 0.7996, 0.8726], ["H", "2i", 0.4806, 0.8086, 0.395], ["H", "2i", 0.4683, 0.6101, 0.9339], ["O", "2i", 0.052, 0.2622, 0.2543], ["O", "2i", 0.1959, 0.5004, 0.7471], ["O", "2i", 0.2091, 0.0554, 0.429], ["O", "2i", 0.2673, -0.0016, 0.2286], ["N", "2i", 0.1227, 0.3683, 0.5004], ["N", "2i", 0.1772, 0.7989, 0.6759], ["N", "2i", 0.2016, 0.6832, 0.3342], ["N", "2i", 0.3935, 0.8379, 0.5685], ["F", "2i", 0.4495, 0.2968, 0.786]], "relaxed_in": "r²SCAN+rVV10", "starting_structure": "a measured one from the Crystallography Open Database"}, "values": {"filled_shells": {"C 2p": {"electrons_per_atom": 2.6, "centre_eV": -5.38, "lower_mark_eV": -9.7, "upper_mark_eV": -1.4}, "H 1s": {"electrons_per_atom": 0.6, "centre_eV": -5.7, "lower_mark_eV": -9.8, "upper_mark_eV": -3.2}, "O 2p": {"electrons_per_atom": 4.7, "centre_eV": -3.49, "lower_mark_eV": -7.4, "upper_mark_eV": -0.9}, "N 2p": {"electrons_per_atom": 3.3, "centre_eV": -5.32, "lower_mark_eV": -10.5, "upper_mark_eV": -1.2}, "F 2p": {"electrons_per_atom": 5.3, "centre_eV": -5.92, "lower_mark_eV": -9.3, "upper_mark_eV": -3.2}}, "shares_within_0.3_eV_of_the_valence_band_top_percent": {"C 2p": 48, "N 2p": 27, "O 2p": 21, "H 1s": 3, "the rest": 1}, "shares_within_0.3_eV_of_the_conduction_band_bottom_percent": {"C 2p": 75, "O 2p": 16, "N 2p": 4, "H 1s": 1, "the rest": 5}, "shares_of_the_highest_filled_state_percent": {"C 2p": 44, "N 2p": 29, "O 2p": 23, "H 1s": 3, "the rest": 1}, "shares_of_the_lowest_empty_state_percent": {"C 2p": 74, "O 2p": 15, "N 2p": 4, "H 1s": 2, "the rest": 5}}, "ground_state": {"method": "r²SCAN+rVV10", "program": "our DFT code", "energy_above_hull_meV_per_atom": 214, "magnetic_order": "none"}, "notes_on_the_results": {"notes": ["What a shell has below the lowest energy that is counted, as in the 2s bands of N, O and F, is left out, so its count can be short. That limit may run through a band here, so the marks and centres of N 2p may depend on it.", "The remaining notes are on the crystal's structure and ground state.", "Its volume ends 8% smaller than in the measured structure from which it began. The calculation leaves out thermal and zero-point expansion."]}, "run_times": {"this_property": ["Our DFT code, r²SCAN+rVV10 single point with density of states (78 atoms, 36 k-points, 336-point k-mesh for the density of states): 4.7 min on 16 vCPUs (Intel Xeon)."]}}